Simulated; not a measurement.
{"formula": "La2Hf2O7", "space_group": "Fd-3m", "property": "large polarons", "method": {"name": "r²SCAN, by Fröhlich's model and Feynman's solution of it, from the band masses, the Born charges and the vibrations at Γ", "program": "dft", "known_error": "In our tests on six simple semiconductors and halides, the electrons' coupling lay within 20% of the value that follows from measurements in five (listed by Devreese, arXiv:cond-mat/0004497) and was half of it in CuCl (whose measured phonon we took from memory), and holes, edges of d or f bands and compounds of Pb, Bi or Po weren't tested."}, "notes": ["Spin–orbit coupling is left out. Where an edge is made of the levels of Hf, other than s levels, it can change that carrier's mass severalfold, and the other values change with the mass.", "Masses are in electron masses, at the polar phonons' energy from each band edge, and α is the Fröhlich coupling. The model leaves out short-range forces, which can trap a carrier whatever its α.", "Here k is in the reciprocal vectors of the cell that is given.", "The remaining notes are on the crystal's structure and ground state.", "The gap in r²SCAN is typically 20 to 30% too narrow, by our tests."], "caution": "The crystal's structure or ground state is in some doubt; see the notes after the results.", "structure": {"origin_choice": 2, "cell": {"a": 10.774}, "sites": [["La", "16c", 0, 0, 0], ["Hf", "16d", 0.5, 0.5, 0.5], ["O", "8a", 0.125, 0.125, 0.125], ["O", "48f", 0.4201, 0.125, 0.125]], "relaxed_in": "r²SCAN", "starting_structure": "a calculated one from the Materials Project"}, "values": {"electron_frohlich_coupling": 6.5, "electron_polaron_binding_meV": null, "electron_polaron_mass_m_e": null, "hole_frohlich_coupling": 2.95, "hole_polaron_binding_meV": 207, "hole_polaron_mass_m_e": 2.8, "mean_longitudinal_polar_phonon_meV": 68}, "ground_state": {"method": "r²SCAN", "program": "dft", "energy_above_hull_meV_per_atom": 0, "magnetic_order": "none"}, "notes_on_the_results": {"notes": ["ε∞ is 4.31 and ε₀ is 26.9, and 1/ε∞ − 1/ε₀, as a mean over directions, is 0.195. The longitudinal polar modes that screen most lie between 55 and 80 meV.", "Electrons, at a point near k = (0.89, 0, 0): the conductivity mass is 4.8, and α uses ⟨√m⟩² = 5.3. Summed over the polar modes, α is 6.50, and with a mean phonon of 68 meV the length √(ħ/2mω) is 3.3 Å. The polaron is bound by 499 meV, and its mass is 65. With the band's anisotropy, the coupling adds to the polaron's mass, to first order, as α = 8.02 would in a round band. By direction and band, the masses run from about 2.4 to 15 or more, so one mass stands for them only roughly. The polaron's binding and mass count as no value, since so strongly coupled a carrier may well trap itself and hop, which a large polaron's model doesn't describe. The conductivity mass and the polaron's mass are unsure, since they depend on how the band is interpolated and averaged between the calculated directions.", "Holes, at Γ: the conductivity mass is 1.5, and α uses ⟨√m⟩² = 1.1, over 3 bands. Summed over the polar modes, α is 2.95, and with a mean phonon of 68 meV the length √(ħ/2mω) is 7.2 Å. The polaron is bound by 207 meV, and its mass is 2.8. The bands' mixing, which is left out, would make the polaron heavier. By direction and band, the masses run from about 0.37 to 1.9 or more, so one mass stands for them only roughly. The band is no ellipsoid, and by a rough estimate its warping could change the polaron's mass by a tenth to a fifth. Another valley at X, 0.07 eV further from the gap, is left out.", "Each band within 0.12 eV of an edge is calculated out to 0.4 Å⁻¹ from it, and interpolated smoothly between the calculated directions. The conductivity mass is from the carriers' mean squared speed in those bands, by Boltzmann's weights. Their kT is set to two fifths of the phonons' energy, so that a parabolic band's current would be carried at that energy.", "For the coupling and the range of masses, a band is taken as a parabola in each direction, which understates α and the polaron's mass where it flattens further out. Where it doesn't reach the phonons' energy, the parabola is fitted where it comes nearest to that, and is rough. In the coupling, a split-off band counts by its Boltzmann factor at 300 K, or is left out if it's over 0.04 eV away and flat in some direction. A polaron's mass is the conductivity mass times the factor that Feynman's whole solution gives for the ellipsoid that best fits its band.", "The remaining notes are on the crystal's structure and ground state.", "Learned potentials relaxed some other structures of this formula and put them higher, and DFT didn't calculate them, so one may still be lower."]}, "run_times": {"this_property": ["r²SCAN DFPT Γ-point phonons, permittivity and Born charges with their ground state (22 atoms, 3×3×3 k-mesh, 4×4×4 k-mesh for the field's response in a reduced basis): 6.3 min on 16 vCPUs (AMD EPYC).", "r²SCAN single point with band energies, 2 runs (22 atoms, 3×3×3 k-mesh): 16 s (bands at 49 k-points) and 17 s (bands at 50 k-points) on 16 vCPUs (AMD EPYC).", "r²SCAN single point with band energies, 2 runs (22 atoms, 3×3×3 k-mesh, bands at 3 k-points): 12 s each on 4 vCPUs (Intel Xeon).", "Together these used 1.9 vCPU-hours."]}}